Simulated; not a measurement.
{"film": "amorphous InGaZnO₄ (cooled at 270 K/ps)", "defect": "one added H", "series": "Added H atoms in amorphous InGaZnO₄ (cooled at 270 K/ps), from site to site", "method": "Plane-wave PAW DFT in our DFT code, at the one k-point (¼, ¼, ¼) and at the film's own fixed lattice. r²SCAN found the structures, with the middle of a smooth cutoff at 330 eV in the searches and then at 540 eV. HSE06, DD-PBE0 and HISS are single points at those structures, at 510 eV. DD-PBE0 has 1/ε∞ = 0.279 of exact exchange, by the film's calculated ε∞, and HISS is a double range-separated hybrid. An even number of electrons was relaxed without spin, and then tested for a lower magnetic state in r²SCAN, but in the hybrids only at saddles with a narrow gap. \"HSE06, relaxed\" is no single point, but has each structure converged again in HSE06. At each charge DFT relaxed starting structures about the site, and for a full shell that stayed there a learned potential proposed more. The lowest form at the site was taken, which needn't be the lowest in the cell. Where hops were searched, it then settled, step by step, into any lower minimum that it reaches with its electrons kept, either over less than 0.2 eV or, if that minimum is no hop away, by a way no higher than its lowest hop. Values are for the settled form unless they say otherwise. H was searched throughout one sphere, of radius 3.5 Å about an O, so its forms lie at different places. At +1 it's a hydroxyl. At −1 it was searched as H⁻ on metal, and separately as a hydroxyl beside two electrons that metals trap within 4.2 Å of the H, and a level takes the lower of those in each method unless it says otherwise. That second search mostly began by drawing two metals together as the O between them made way. It had no learned potential, hops or settling, so how fast its form arises is unknown, and charge 0 wasn't started from it. A hop moves an O or H by over 1.5 Å to another site, or changes what an H is bonded to. It keeps any trapped electrons at every minimum and saddle on its way, and in r²SCAN has a barrier back of at least 0.15 eV. Its barrier is r²SCAN's highest saddle over the start, with no zero-point energy or correction for images. Where it has several, those within 0.1 eV of that one were tested too, and some lower ones, as where its prefactor is large. Its rate adds the waiting time over any of them that lengthens the wait by a quarter or more in some method. An untested one may still be the slowest. A rate is along that one way, and counts no time in any minimum but the start. A hop's end may fall further. A single hop may be undone, so these aren't the activation energies of diffusion. Climbing-image nudged elastic bands (NEBs) ran towards the likeliest neighbouring minima. A saddle was sought at each hump, and any that converged was relaxed down both sides, until saddles, or NEBs with no hump, joined the two ends, or a few rounds had run. The lowest hops found are given, with each sort of end in turn. Rates are from harmonic transition-state theory with quantum modes and no thermal expansion, times Skodje and Truhlar's tunnelling factor for a parabolic barrier. A prefactor is one saddle's rate divided by exp(−barrier/kT), so it includes the zero-point energy, which the barrier leaves out. Every method's rate has r²SCAN's prefactor, in which any other mode within 15 cm⁻¹ of zero counts as 15. The modes are the whole cell's, at the lower cutoff. Structures and charges are r²SCAN's. In, Ga and Zn count as bonded to O within 2.65, 2.35 and 2.5 Å, and to H within 2.45, 2.2 and 2.25. A bond to O is broken or made if it passes that by 0.15 Å on both sides. Coordinates are in Å from the O, the vacant site, the H or the middle of two H.", "film's_making": "The film is modelled by 8 cubic, periodic and stoichiometric cells of 168 atoms, with no surface and no hydrogen of their own. A learned potential cooled each from a melt, at 270 K/ps from 1,900 to 700 K, at no pressure. r²SCAN relaxed the cells to zero pressure, though a cube keeps a shear stress of about 1 GPa, and aged them: it put a vacancy (neutral, and +2) or a proton at each O, or a hydride beside each metal atom, relaxed, undid that and relaxed again, and kept any form that was over 0.04 eV lower with no O–O or metal–metal bond. A wider search can still find lower ones. A sputtered or ALD film isn't made so, and its structure may differ.", "known_errors": "At 34 sites r²SCAN's search was repeated with twice the effort and another seed. Of their 50 lowest barriers, 37 stayed within 0.05 eV. The rest moved by a median of 24%, and three several-fold, mostly as the defect began in another form. At the full cutoff and with opposite finite differences, 12 hops' r²SCAN prefactors moved by 0.08 of a decade (root mean square; 20%), but the harmonic approximation itself wasn't tested. Converged again in cells eight times as large, in r²SCAN at the lower cutoff, 61 barriers moved by 0.10 eV (root mean square; 12% of their mean), and most where the defect rearranges the film widely. Nine more had saddles whose filled level lay over r²SCAN's conduction edge or within 0.3 eV of it, and at least four of those ionised. Even with their electrons kept at the defect, the nine fell by 25% on average (17% in HSE06 at those structures), and two by over 75%. At the same structures, 31 r²SCAN barriers differed in VASP by 0.05 eV (root mean square; 6%). Against the RPA at the same structures, 36 barriers of defects with H were on average 12% lower in r²SCAN, and 7 to 8% in HSE06 and DD-PBE0, while HISS's scattered by 12%. For 24 of bare vacancies, the root mean square difference was 5% in HSE06 and DD-PBE0, 10% in r²SCAN and 14% in HISS. ", "lab_check": "We found no measurement of single hops in a film, or of H⁻'s, so only H⁺'s long-range diffusion was tested. For H⁺ in crystalline In₂O₃, HSE06's diffusivity at 450 °C was 6 times the measured one, within our bar of 30 times, but its activation energy was 44% (0.21 eV) too high, which misses our bar of 25%. In amorphous InGaZnO₄, HSE06's diffusivity (a geometric mean of eight cells) was off from four measured ones by a factor of 12 (from the logarithms' root mean square), within the bar of 30, being about 12 times too low at 100 °C and 19 times too high at 400. Its activation energy was 54% (0.44 eV) over the slope through those four, which misses the bar of 25%, and the other methods' were 46 to 68% over. The search was widened after the first comparison, in which HSE06 had a factor of 14 and 61%. The four are from one study, by way of a later paper's figure, of films rich in H whose ratio we took to be 1:1:1, and don't lie on one line: deuterium's slope up to 200 °C is 0.89 eV, and H's from 300 °C is 1.29. In crystalline ZnO, where we set no bar as measured slopes disagree, HSE06's diffusivity at 300 °C was about 85 times two measured ones, which traps may lower. Models of films' anneals and transistors' drift that were built on like calculations have missed their tests against measurements.", "cell": {"atoms": "In24 Ga24 Zn24 O96", "side_Å": 13.01, "film's_density_g/cm³": 5.75}, "site": "cell 3, site 91, an O that was chosen at random, apart from its cell's others", "charges": [{"charge": "+1", "start": {"hydrogen_is": "a hydroxyl", "hydrogen": [{"nearest_O_Å": 1.022, "next_O_Å": 1.55, "between_those_O_Å": 2.56, "nearest_O's_metals": "Ga at 1.87 Å (4 O), In at 2.14 Å (6 O)", "Bader_charge_e": 0.64}]}, "search": "33 relaxations at neighbouring places, 58 NEBs and 40 saddles", "hops": [{"hop": "the proton moves to another O", "saddles_on_the_way": 5, "H_moves_Å": [2.36], "film's_change": {"furthest_move": "Zn by 1.56 Å", "move_over_0.5_Å": "3 Zn and 6 O", "bonds_broken": "5 Zn–O", "bonds_made": "1 In–O and 8 Zn–O"}, "saddle": {"its_unstable_mode_moves_most": "H", "hydrogen": [{"nearest_O_Å": 1.244, "next_O_Å": 1.27, "between_those_O_Å": 2.48, "nearest_O's_metals": "Ga at 1.83 Å (4 O), Ga at 1.98 Å (5 O)", "Bader_charge_e": 0.62}], "atoms_within_3.5_Å_of_the_moving_H_xyz": "H 0.00 0.00 0.00; O 0.80 0.94 0.16; O -0.44 -1.17 -0.20; Zn 0.68 -1.59 1.43; Zn 0.34 -1.16 -1.95; Ga 2.60 0.21 -0.22; O 2.23 -1.57 0.22; Ga 0.74 2.44 1.21; O 1.99 0.11 -2.07; O -0.76 0.23 -2.91; O -1.06 -0.85 2.79; In -1.55 -3.12 -0.18", "imaginary_wavenumber_cm⁻¹": 1248}, "end": {"hydrogen_is": "a hydroxyl", "hydrogen": [{"nearest_O_Å": 0.972, "next_O_Å": 2.39, "between_those_O_Å": 3.18, "nearest_O's_metals": "Ga at 1.86 Å (4 O), Ga at 2.03 Å (5 O)", "Bader_charge_e": 0.61}]}, "end_over_the_start_eV": {"r²SCAN": 0.92, "HSE06": 0.99, "DD-PBE0": 0.98, "HISS": 1.07}, "barrier_eV": {"r²SCAN": 1.37, "HSE06": 1.48, "DD-PBE0": 1.51, "HISS": 1.69, "HSE06, relaxed": 1.48}, "barrier's_range_across_methods": {"eV": 0.32, "percent_of_their_mean": 21}, "zero-point_change_eV": -0.14, "rates": {"100 °C": {"prefactor_THz": 330.0, "log10_of_the_rate_per_second": {"r²SCAN": -4.0, "HSE06": -5.5, "DD-PBE0": -5.8, "HISS": -8.3, "HSE06, relaxed": -5.5}, "range_in_decades": 4.3, "H's_rate_over_D's": 6.0}, "250 °C": {"prefactor_THz": 62.0, "log10_of_the_rate_per_second": {"r²SCAN": 0.6, "HSE06": -0.5, "DD-PBE0": -0.7, "HISS": -2.5, "HSE06, relaxed": -0.5}, "range_in_decades": 3.1, "H's_rate_over_D's": 3.0}, "400 °C": {"prefactor_THz": 30.0, "log10_of_the_rate_per_second": {"r²SCAN": 3.2, "HSE06": 2.4, "DD-PBE0": 2.2, "HISS": 0.8, "HSE06, relaxed": 2.4}, "range_in_decades": 2.4, "H's_rate_over_D's": 2.3}}, "notes": ["At the end, relaxing in HSE06 led to another structure, with a move of 0.7 Å, so that has no value."]}, {"hop": "the proton moves to another O", "saddles_on_the_way": 1, "at_the_highest": "H turns on its O", "H_moves_Å": [2.84], "film's_change": {"furthest_move": "Zn by 1.15 Å", "move_over_0.5_Å": "2 Zn, 1 In and 5 O", "bonds_broken": "2 In–O and 3 Zn–O", "bonds_made": "1 In–O and 5 Zn–O"}, "saddle": {"its_unstable_mode_moves_most": "H", "hydrogen": [{"nearest_O_Å": 0.972, "next_O_Å": 2.23, "between_those_O_Å": 2.58, "nearest_O's_metals": "Ga at 1.91 Å (4 O), In at 2.12 Å (6 O)", "Bader_charge_e": 0.53}], "atoms_within_3.5_Å_of_the_moving_H_xyz": "H 0.00 0.00 0.00; O -0.78 0.48 0.33; Ga -1.90 -0.67 -0.70; Zn 0.40 -1.48 1.60; O -0.85 -2.06 -0.11; In 0.37 2.27 0.32; O 1.65 1.14 -1.28; O 1.86 -1.51 0.14; Ga 2.59 0.19 0.00; O 1.90 1.26 1.36; O -1.34 -0.13 -2.38; Zn 0.88 0.09 -2.75; Zn 0.57 -2.59 -1.31; O -1.15 -1.15 2.66; O -1.11 2.84 -1.27", "imaginary_wavenumber_cm⁻¹": 118}, "end": {"hydrogen_is": "a hydroxyl", "hydrogen": [{"nearest_O_Å": 1.027, "next_O_Å": 1.54, "between_those_O_Å": 2.53, "nearest_O's_metals": "Ga at 1.91 Å (4 O), In at 2.20 Å (6 O), In at 2.41 Å (6 O)", "Bader_charge_e": 0.61}]}, "end_over_the_start_eV": {"r²SCAN": 1.24, "HSE06": 1.28, "DD-PBE0": 1.27, "HISS": 1.29, "HSE06, relaxed": 1.27}, "barrier_eV": {"r²SCAN": 1.42, "HSE06": 1.49, "DD-PBE0": 1.5, "HISS": 1.58, "HSE06, relaxed": 1.49}, "barrier's_range_across_methods": {"eV": 0.15, "percent_of_their_mean": 10}, "zero-point_change_eV": 0.01, "rates": {"100 °C": {"prefactor_THz": 6.5, "log10_of_the_rate_per_second": {"r²SCAN": -6.4, "HSE06": -7.3, "DD-PBE0": -7.4, "HISS": -8.5, "HSE06, relaxed": -7.4}, "range_in_decades": 2.1, "H's_rate_over_D's": 0.8}, "250 °C": {"prefactor_THz": 8.9, "log10_of_the_rate_per_second": {"r²SCAN": -0.8, "HSE06": -1.4, "DD-PBE0": -1.5, "HISS": -2.2, "HSE06, relaxed": -1.5}, "range_in_decades": 1.5, "H's_rate_over_D's": 0.8}, "400 °C": {"prefactor_THz": 11.0, "log10_of_the_rate_per_second": {"r²SCAN": 2.4, "HSE06": 1.9, "DD-PBE0": 1.8, "HISS": 1.2, "HSE06, relaxed": 1.8}, "range_in_decades": 1.1, "H's_rate_over_D's": 0.9}}}, {"hop": "the proton moves to another O", "saddles_on_the_way": 4, "H_moves_Å": [3.98], "film's_change": {"furthest_move": "O by 0.74 Å", "move_over_0.5_Å": "3 O, 1 Ga and 1 Zn", "bonds_broken": "1 Ga–O and 1 Zn–O", "bonds_made": "2 Zn–O"}, "saddle": {"its_unstable_mode_moves_most": "H", "hydrogen": [{"nearest_O_Å": 0.995, "next_O_Å": 1.64, "between_those_O_Å": 2.49, "nearest_O's_metals": "Ga at 2.03 Å (4 O), In at 2.12 Å (5 O), In at 2.33 Å (6 O)", "Bader_charge_e": 0.62}], "atoms_within_3.5_Å_of_the_moving_H_xyz": "H 0.00 0.00 0.00; O -0.60 -0.79 0.06; O 1.04 0.88 0.92; Zn 1.90 0.89 -0.86; Ga 0.55 -1.60 1.52; Zn -0.61 1.29 1.91; O 1.19 -0.30 -2.09; In -2.48 -0.07 -0.61; In 0.41 -2.09 -1.59; O 1.70 -2.20 0.26; O -2.19 1.58 0.75; O -1.77 0.68 -2.43; O -1.07 -2.63 1.81; O 1.44 -1.06 2.98", "imaginary_wavenumber_cm⁻¹": 97}, "end": {"hydrogen_is": "a hydroxyl", "hydrogen": [{"nearest_O_Å": 1.003, "next_O_Å": 1.58, "between_those_O_Å": 2.56, "nearest_O's_metals": "Zn at 2.03 Å (4 O), Zn at 2.06 Å (3 O), Zn at 2.10 Å (4 O)", "Bader_charge_e": 0.61}]}, "end_over_the_start_eV": {"r²SCAN": 1.21, "HSE06": 1.21, "DD-PBE0": 1.2, "HISS": 1.21, "HSE06, relaxed": 1.2}, "barrier_eV": {"r²SCAN": 1.49, "HSE06": 1.49, "DD-PBE0": 1.48, "HISS": 1.48, "HSE06, relaxed": 1.49}, "barrier's_range_across_methods": {"eV": 0.01, "percent_of_their_mean": 1}, "zero-point_change_eV": 0.02, "rates": {"100 °C": {"prefactor_THz": 3.6, "log10_of_the_rate_per_second": {"r²SCAN": -7.5, "HSE06": -7.6, "DD-PBE0": -7.5, "HISS": -7.4, "HSE06, relaxed": -7.6}, "range_in_decades": 0.2, "H's_rate_over_D's": 0.9}, "250 °C": {"prefactor_THz": 4.7, "log10_of_the_rate_per_second": {"r²SCAN": -1.6, "HSE06": -1.7, "DD-PBE0": -1.6, "HISS": -1.6, "HSE06, relaxed": -1.7}, "range_in_decades": 0.1, "H's_rate_over_D's": 0.9}, "400 °C": {"prefactor_THz": 5.4, "log10_of_the_rate_per_second": {"r²SCAN": 1.6, "HSE06": 1.6, "DD-PBE0": 1.6, "HISS": 1.7, "HSE06, relaxed": 1.6}, "range_in_decades": 0.1, "H's_rate_over_D's": 0.9}}}], "notes": ["It also shifts to and from a neighbouring place, over less than 0.2 eV and with too low a barrier back to count as a hop."]}, {"charge": "−1", "start": {"hydrogen_is": "H on metal", "hydrogen": [{"nearest_O_Å": 2.369, "its_metals": "Zn at 1.62 Å (3 O), In at 1.77 Å (5 O)", "Bader_charge_e": -0.42}]}, "search": "40 relaxations at neighbouring places, 24 NEBs and 29 saddles", "ionising": "It can give electrons to the conduction band, as it becomes a hydroxyl. In r²SCAN the lowest such way found has its top 1.76 eV over the start. That is only an upper bound, and has no rate, since the band lies well over its true edge at this k-point.", "hops": [{"hop": "from H on metal to a hydroxyl", "saddles_on_the_way": 1, "H_moves_Å": [2.48], "film's_change": {"furthest_move": "O by 0.76 Å", "move_over_0.5_Å": "3 O and 2 Zn", "bonds_broken": "1 In–O, 1 Ga–O and 1 Zn–O", "bonds_made": "1 Ga–O and 2 Zn–O"}, "saddle": {"its_unstable_mode_moves_most": "H", "hydrogen": [{"nearest_O_Å": 1.415, "next_O_Å": 2.5, "between_those_O_Å": 2.96, "nearest_O's_metals": "Ga at 1.84 Å (4 O), Ga at 1.84 Å (4 O)", "its_metals": "Zn at 1.69 Å (3 O), In at 2.08 Å (5 O)", "Bader_charge_e": -0.02}], "atoms_within_3.5_Å_of_the_moving_H_xyz": "H 0.00 0.00 0.00; O 0.56 0.45 1.22; Zn -0.19 -1.58 -0.58; In -0.99 0.89 -1.59; O -2.05 1.41 0.19; Ga 2.38 0.62 1.04; Ga -0.19 -0.34 2.70; O 1.61 -1.96 -1.17; O 0.32 2.69 -1.16; Zn -0.86 2.83 0.58; Zn 2.19 -0.38 -2.07; O 2.83 0.94 -0.75; O -1.09 -2.92 0.54; O 0.54 0.14 -3.23; O -2.94 -0.17 -1.77", "imaginary_wavenumber_cm⁻¹": 1059}, "end": {"hydrogen_is": "a hydroxyl", "hydrogen": [{"nearest_O_Å": 0.994, "next_O_Å": 1.72, "between_those_O_Å": 2.69, "nearest_O's_metals": "Ga at 1.90 Å (4 O), Ga at 1.93 Å (4 O)", "Bader_charge_e": 0.63}], "trapped_electrons": {"of_the_highest_filled_level": "In with 4 O has 23% (and gains 0.73 e), Zn with 3 O has 14% (and gains 0.23 e)", "closest_of_those_metals": "In–Zn at 2.65 Å, against 3.44 in the perfect film"}}, "end_over_the_start_eV": {"r²SCAN": 0.03, "HSE06": -0.05, "DD-PBE0": -0.01, "HISS": 0.17, "HSE06, relaxed": -0.06}, "barrier_eV": {"r²SCAN": 0.76, "HSE06": 0.85, "DD-PBE0": 0.9, "HISS": 1.09, "HSE06, relaxed": 0.85}, "barrier's_range_across_methods": {"eV": 0.33, "percent_of_their_mean": 37}, "zero-point_change_eV": -0.12, "rates": {"100 °C": {"prefactor_THz": 1400.0, "log10_of_the_rate_per_second": {"HSE06": 3.6, "DD-PBE0": 3.0, "HISS": 0.5, "HSE06, relaxed": 3.7}, "range_in_decades": 3.3, "H's_rate_over_D's": 3.5}, "250 °C": {"prefactor_THz": 460.0, "log10_of_the_rate_per_second": {"HSE06": 6.5, "DD-PBE0": 6.0, "HISS": 4.2, "HSE06, relaxed": 6.5}, "range_in_decades": 2.3, "H's_rate_over_D's": 2.2}, "400 °C": {"prefactor_THz": 290.0, "log10_of_the_rate_per_second": {"HSE06": 8.1, "DD-PBE0": 7.7, "HISS": 6.3, "HSE06, relaxed": 8.1}, "range_in_decades": 1.8, "H's_rate_over_D's": 1.9}}, "notes": ["At the saddle, in r²SCAN, the highest filled level lies over the conduction edge or within 0.3 eV of it, so in a larger cell the band may take its electrons.", "At the end, in r²SCAN, the highest filled level lies over the conduction edge or within 0.3 eV of it, so in a larger cell the band may take its electrons."]}, {"hop": "from H on metal to a hydroxyl", "saddles_on_the_way": 1, "H_moves_Å": [1.15], "film's_change": {"furthest_move": "O by 0.78 Å", "move_over_0.5_Å": "3 O and 1 Zn", "bonds_broken": "1 In–O, 1 Ga–O and 1 Zn–O", "bonds_made": "1 Ga–O and 1 Zn–O"}, "saddle": {"its_unstable_mode_moves_most": "H", "hydrogen": [{"nearest_O_Å": 1.353, "next_O_Å": 2.52, "between_those_O_Å": 3.0, "nearest_O's_metals": "Ga at 1.92 Å (4 O), In at 2.14 Å (5 O), In at 2.23 Å (6 O)", "its_metals": "Zn at 1.85 Å (3 O), In at 1.98 Å (4 O)", "Bader_charge_e": 0.01}], "atoms_within_3.5_Å_of_the_moving_H_xyz": "H 0.00 0.00 0.00; O -0.31 -1.16 -0.62; Zn 0.97 -0.21 1.57; In -0.17 1.97 0.09; Ga 0.44 -0.32 -2.18; O -2.29 1.04 -0.12; O 2.46 -0.75 0.48; In -2.43 -0.92 -0.82; O -0.20 -1.63 2.28; O 1.77 0.99 -2.08; O -1.15 0.50 -2.82; In -0.30 -3.08 0.51; Zn 3.14 0.75 -0.47; O -1.15 2.44 1.90; O 1.40 1.27 2.80; Zn -2.16 -1.41 2.34", "imaginary_wavenumber_cm⁻¹": 1156}, "end": {"hydrogen_is": "a hydroxyl", "hydrogen": [{"nearest_O_Å": 0.994, "next_O_Å": 2.53, "between_those_O_Å": 2.97, "nearest_O's_metals": "Ga at 1.99 Å (4 O), In at 2.20 Å (5 O), In at 2.27 Å (6 O)", "Bader_charge_e": 0.48}], "trapped_electrons": {"of_the_highest_filled_level": "In with 4 O has 21% (and gains 0.73 e), Zn with 3 O has 10% (and gains 0.22 e)", "closest_of_those_metals": "In–Zn at 2.75 Å, against 3.44 in the perfect film"}}, "end_over_the_start_eV": {"r²SCAN": 0.51, "HSE06": 0.45, "DD-PBE0": 0.49, "HISS": 0.66, "HSE06, relaxed": 0.44}, "barrier_eV": {"r²SCAN": 0.9, "HSE06": 0.91, "DD-PBE0": 0.95, "HISS": 1.12, "HSE06, relaxed": 0.9}, "barrier's_range_across_methods": {"eV": 0.23, "percent_of_their_mean": 24}, "zero-point_change_eV": -0.09, "rates": {"100 °C": {"prefactor_THz": 2000.0, "log10_of_the_rate_per_second": {"r²SCAN": 3.2, "HSE06": 3.1, "DD-PBE0": 2.5, "HISS": 0.1, "HSE06, relaxed": 3.1}, "range_in_decades": 3.1, "H's_rate_over_D's": 3.8}, "250 °C": {"prefactor_THz": 680.0, "log10_of_the_rate_per_second": {"r²SCAN": 6.2, "HSE06": 6.1, "DD-PBE0": 5.7, "HISS": 4.0, "HSE06, relaxed": 6.1}, "range_in_decades": 2.2, "H's_rate_over_D's": 2.3}, "400 °C": {"prefactor_THz": 440.0, "log10_of_the_rate_per_second": {"r²SCAN": 7.9, "HSE06": 7.9, "DD-PBE0": 7.6, "HISS": 6.2, "HSE06, relaxed": 7.9}, "range_in_decades": 1.7, "H's_rate_over_D's": 1.9}}, "notes": ["At the end, in r²SCAN, the highest filled level lies over the conduction edge or within 0.3 eV of it, so in a larger cell the band may take its electrons."]}]}], "note_on_the_runs": "A run of rough relaxations has up to four, with the time of all and the steps of the longest.", "run_times": ["rough r²SCAN relaxations of a search, in our DFT code, 20 runs (169 atoms): 117 to 549 s each on 8 vCPUs (AMD EPYC, Intel Xeon).", "rough r²SCAN bands, with their saddles and descents, in our DFT code, 82 runs (169 atoms): 94 to 1,831 s each on 8 vCPUs (AMD EPYC).", "r²SCAN saddle search and single point, in our DFT code, 6 runs (169 atoms): 302 to 598 s each on 8 vCPUs (AMD EPYC).", "single points in HSE06, DD-PBE0, HISS, with the search for lower states, in our DFT code, 10 runs (169 atoms): 39 to 97 s each on one H200.", "HSE06 saddle search and single point, in our DFT code, 5 runs (169 atoms): 27 to 30 s each on one H200.", "r²SCAN relaxation and single point, in our DFT code, 5 runs (169 atoms): 232 to 301 s each on 8 vCPUs (AMD EPYC).", "HSE06 relaxation and single point, in our DFT code, 5 runs (169 atoms): 24 to 27 s each on one H200.", "the whole cell's rough r²SCAN force constants, by finite differences, in our DFT code, 7 runs (169 atoms): 178 to 210 s each on one H200."]}